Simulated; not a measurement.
{"formula": "MgB12C2", "space_group": "C2/c", "property": "Seebeck coefficient against doping and temperature", "of": {"carriers": "electrons"}, "method": {"name": "Boltzmann equation at a constant relaxation time, on HSE06's bands with spin–orbit coupling, as our own script fitted them to its levels and r²SCAN's", "program": "The DFT code and BoltzTraP2 26.3.1", "known_error": "In our only tests with gaps over 1 eV in r²SCAN, on three oxides and TiCoSb, whose gaps reach 2.2 eV, it fell short of all 14 measured coefficients, typically by a third."}, "notes": ["BoltzTraP2 interpolated the bands from 532 k-points that symmetry leaves distinct, and misses further points near the edges by about 1 meV.", "Each mass is that of one parabolic band with as many electrons and the same conductivity or Seebeck coefficient.", "The values without an axis are for grains of all orientations side by side. In so low a symmetry the axes are the conductivity's principal ones, which are found anew at each doping and temperature.", "While one sign of carrier conducts, the coefficient depends on how the relaxation time changes with energy, and not on its length. The second set of values has scattering in proportion to the density of states, which in doped crystals missed measurements by more, nearly always falling short, and sometimes had the wrong sign.", "Doping only moves the Fermi level in the static crystal's bands, which is crude at 10²¹ per cm³. Phonon drag and polarons are left out, and whether the crystal can be so doped or so heated isn't calculated.", "The remaining notes are on the crystal's structure and ground state.", "The gap in r²SCAN is typically 20 to 30% too narrow, by our tests."], "structure": {"cell": {"a": 7.243, "b": 8.759, "c": 7.239, "beta": 105.33}, "sites": [["Mg", "4e", 0, 0.1672, 0.25], ["B", "8f", 0.0752, 0.2529, 0.9786], ["B", "8f", 0.103, 0.083, 0.8523], ["B", "8f", 0.1026, 0.4239, 0.8534], ["B", "8f", 0.1303, 0.3611, 0.6201], ["B", "8f", 0.1312, 0.1442, 0.6184], ["B", "8f", 0.2283, 0.2504, 0.8254], ["C", "8f", 0.2471, 0.0406, 0.4977]], "relaxed_in": "r²SCAN", "starting_structure": "a calculated one from the Open Quantum Materials Database"}, "values": {"net_doping_per_cm3": [1e+18, 1e+19, 1e+20, 1e+21], "seebeck_coefficient_microvolt_per_K": {"300 K": [-386, -199, -96, -44], "600 K": [-527, -336, -190, -86], "900 K": [-630, -435, -259, -121]}, "seebeck_coefficient_with_scattering_by_density_of_states_microvolt_per_K": {"300 K": [-329, -145, -6, -21], "600 K": [-421, -227, -63, -35], "900 K": [-493, -297, -121, -53]}, "seebeck_coefficient_by_axis_microvolt_per_K": {"best conducting": {"300 K": [-391, -205, -106, -43], "600 K": [-541, -350, -200, -82], "900 K": [-640, -444, -264, -115]}, "second": {"300 K": [-381, -193, -87, -26], "600 K": [-507, -316, -166, -59], "900 K": [-598, -402, -226, -160]}, "third": {"300 K": [-382, -195, -85, -72], "600 K": [-528, -338, -205, -125], "900 K": [-663, -468, -298, -93]}}, "conductivity_over_relaxation_time_1e18_per_ohm_m_s": {"300 K": [0.069, 0.68, 5.9, 47], "600 K": [0.062, 0.61, 5.6, 45], "900 K": [0.054, 0.54, 5.2, 44]}, "conductivity_over_relaxation_time_by_axis_1e18_per_ohm_m_s": {"best conducting": {"300 K": [0.09, 0.9, 8.8, 77], "600 K": [0.087, 0.87, 8.5, 73], "900 K": [0.082, 0.82, 8.0, 69]}, "second": {"300 K": [0.082, 0.8, 6.3, 35], "600 K": [0.067, 0.66, 5.6, 33], "900 K": [0.053, 0.52, 4.7, 32]}, "third": {"300 K": [0.035, 0.34, 2.7, 29], "600 K": [0.03, 0.3, 2.7, 30], "900 K": [0.029, 0.29, 2.8, 30]}}, "fermi_level_above_the_conduction_band_bottom_eV": {"300 K": [-0.05, 0.02, 0.15, 0.36], "600 K": [-0.17, -0.04, 0.11, 0.35], "900 K": [-0.32, -0.14, 0.06, 0.33]}, "conductivity_mass_in_electron_masses": {"300 K": [0.41, 0.41, 0.47, 0.6], "600 K": [0.46, 0.46, 0.5, 0.62], "900 K": [0.52, 0.52, 0.55, 0.65]}, "seebeck_mass_in_electron_masses": {"300 K": [0.43, 0.44, 0.74, 1.5], "600 K": [0.65, 0.68, 0.94, 1.5], "900 K": [0.96, 0.98, 1.1, 1.5]}, "highest_power_factor_over_relaxation_time_1e10_W_per_m_K2_s": {"300 K": 11, "600 K": 35, "900 K": 64}, "doping_at_that_power_factor_per_cm3": {"300 K": 4e+20, "600 K": 6e+20, "900 K": 9e+20}, "seebeck_coefficient_at_that_power_factor_microvolt_per_K": {"300 K": -73, "600 K": -107, "900 K": -125}, "with_a_coefficient_of_at_least_100_microvolt_per_K": {"highest_power_factor_over_relaxation_time_1e10_W_per_m_K2_s": {"300 K": 4.0}, "doping_at_that_power_factor_per_cm3": {"300 K": 6e+19}, "seebeck_coefficient_at_that_power_factor_microvolt_per_K": {"300 K": -100}}, "gap_of_these_bands_eV": 3.28}, "ground_state": {"method": "r²SCAN", "program": "dft", "energy_above_hull_meV_per_atom": 0, "magnetic_order": "none"}, "notes_on_the_results": {"notes": ["The bands are r²SCAN's, corrected by a fit to HSE06's own levels at 40 k-points. Near the edges the fit misses a point that is left out of it by about 5 meV, on average.", "The bands have a gap of 3.28 eV, against a gap of 2.67 eV in r²SCAN with spin–orbit coupling.", "Within 0.3 eV of their bottom, the conduction bands have minima at the zone-boundary point k = (0, 1, 0) (one valley). Here k is in the reciprocal axes of the conventional cell. Valleys with a barrier of under 15 meV between them count as one.", "The highest power factor is sought among the dopings of 10¹⁷ to 10²¹ per cm³ that give the coefficient the carriers' own sign, and leave the Fermi level within 0.5 eV of the gap. At 300 K its coefficient is under 100 μV/K in size, so the carriers' own conduction of heat would leave a poor thermoelectric."]}, "run_times": {"this_property": ["r²SCAN+SOC single point with band energies, 8 runs (30 atoms, 45 k-points): from 8 s (bands at 17 k-points) to 79 s (bands at 121 k-points) on 16 vCPUs, summing to 4.1 min.", "Gaussian-process model of a hybrid's correction to the bands, 3 runs: 2 to 3 s each on 4 vCPUs, summing to 8 s.", "HSE06+SOC single point with band energies, 2 runs (30 atoms, 18 k-points, light settings): 60 s (bands at 18 k-points) and 67 s (bands at 14 k-points) on 16 vCPUs (AMD EPYC).", "BoltzTraP2, band interpolation and Boltzmann transport (30 atoms, 10 bands, 532 irreducible k-points): 9 s on 4 vCPUs (AMD EPYC).", "BoltzTraP2, band interpolation and search for valleys (30 atoms, 10 bands, 532 irreducible k-points): 5 s on 4 vCPUs (AMD EPYC).", "Together these used 1.7 vCPU-hours."]}}